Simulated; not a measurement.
{"formula": "MnPd5In4", "space_group": "P4/mmm", "property": "electric field gradients and quadrupole couplings", "method": {"name": "r²SCAN", "program": "our DFT code", "known_error": "In our tests on 74 crystals, none a known magnet or with a U, 83 quadrupole couplings lay typically 10% from the measured ones, but small ones can be far off, and in four salts with nearly degenerate d orbitals Fe's Mössbauer splittings were mostly 1.6 to 3 times too large."}, "notes": ["The gradients are for atoms at rest. Vzz is the tensor's principal value of largest size. A coupling is the size of eQVzz/h, for the isotope's tabulated quadrupole moment Q (Stone, IAEA, INDC(NDS)-0833, 2021). A site's number counts its element's sites in the structure's order.", "Spin–orbit coupling is left out, which can move the gradients at and beside In. In our tests it moved some heavy elements' by next to nothing, and Bi's in Bi₂Se₃ by over half.", "The gradients are those of the magnetic state, whose order, uneven filling of the orbitals or slight distortion can give a site a gradient or an asymmetry that the structure's symmetry forbids. Where it makes a site's atoms differ, the largest is given. An NQR line leaves out the hyperfine field of that order, which would split it.", "The remaining notes are on the crystal's structure and ground state.", "r²SCAN can give a metal moments that are too large, or that the real one lacks, and can choose the wrong order."], "caution": "Some of these results are doubtful; see the notes after them.", "structure": {"cell": {"a": 3.249, "c": 16.066}, "sites": [["Mn", "1a", 0, 0, 0], ["Pd", "1d", 0.5, 0.5, 0.5], ["Pd", "2h", 0.5, 0.5, 0.0922], ["Pd", "2h", 0.5, 0.5, 0.2946], ["In", "2g", 0, 0, 0.1919], ["In", "2g", 0, 0, 0.3972]], "relaxed_in": "r²SCAN", "starting_structure": "a calculated one from the Alexandria database"}, "values": {"sites": {"Mn": {"Vzz_1e21_V_per_m2": 1.81, "asymmetry": 0.0, "isotope": "55Mn", "quadrupole_coupling_size_MHz": 14.4, "highest_NQR_line_MHz": 4.33}, "Pd1": {"Vzz_1e21_V_per_m2": 0.5, "asymmetry": 0.0, "isotope": "105Pd", "quadrupole_coupling_size_MHz": 8.06, "highest_NQR_line_MHz": 2.42}, "Pd2": {"Vzz_1e21_V_per_m2": -2.65, "asymmetry": 0.0, "isotope": "105Pd", "quadrupole_coupling_size_MHz": 42.3, "highest_NQR_line_MHz": 12.7}, "Pd3": {"Vzz_1e21_V_per_m2": null}, "In1": {"Vzz_1e21_V_per_m2": -1.45, "asymmetry": 0.0, "Vzz_axis": "along c (towards a neighbouring Mn)", "isotope": "115In", "quadrupole_coupling_size_MHz": 27.0, "highest_NQR_line_MHz": 4.51}, "In2": {"Vzz_1e21_V_per_m2": -0.39, "asymmetry": 0.0, "Vzz_axis": "along c", "isotope": "115In", "quadrupole_coupling_size_MHz": 7.35, "highest_NQR_line_MHz": 1.22}}}, "ground_state": {"method": "r²SCAN", "program": "our DFT code", "energy_above_hull_meV_per_atom": 18, "magnetic_order": "ferromagnetic"}, "notes_on_the_results": {"notes": ["In 10²¹ V/m², Vzz comes out as +0.17 (asymmetry 0.00) at Pd3. That isn't given as a value, since it changes much with the k-points.", "By Löwdin's projections, In1's p orbital along the axis of Vzz holds 0.80 electrons, and the two across it 0.73 each on average; In2's p orbital along the axis of Vzz holds 0.72 electrons, and the two across it 0.72 each on average. These counts move charge from anions to cations, so they compare only between sites with like neighbours, and to about 0.03 electron. In our tests an imbalance of under 0.2 electron followed the gradient poorly.", "The gradient at Pd1 and Pd2 is what is left of large parts that cancel. In our repeats of gradients over 0.3 × 10²¹ V/m² that passed our other checks, our DFT code's and VASP's sizes differed by over a quarter at 3 of 36 sites of Pd and 12 of 55 of Pt.", "At Mn, Pd1 and Pd2, a coarser mesh of k-points may change the gradient by up to a quarter, or by 0.04 × 10²¹ V/m² where it is small."]}, "run_times": {"this_property": ["Our DFT code, r²SCAN single point with electric field gradients, 2 runs (10 atoms, spin-polarised): 41 s (1,176 k-points) and 68 s (2,352 k-points) on 16 vCPUs (AMD EPYC).", "Our DFT code, r²SCAN single point (10 atoms, 648 k-points, spin-polarised): 42 s on 16 vCPUs (AMD EPYC).", "Together these used 40 vCPU-minutes."]}}